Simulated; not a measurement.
{"formula": "CoSi3P3", "space_group": "P2_1", "property": "Seebeck coefficient against doping and temperature", "of": {"carriers": "electrons"}, "method": {"name": "Boltzmann equation at a constant relaxation time, on r²SCAN's bands with spin–orbit coupling", "program": "The DFT code and BoltzTraP2 26.3.1", "known_error": "In our only tests with gaps over 1 eV in r²SCAN, on three oxides and TiCoSb, whose gaps reach 2.2 eV, it fell short of all 14 measured coefficients, typically by a third. Our checks add no k-points between the lines that a note describes, so a value can occasionally be off by several times what they show, above all where many bands cross near an edge, as in a supercell."}, "notes": ["Each mass is that of one parabolic band with as many electrons and the same conductivity or Seebeck coefficient.", "The values without an axis are for grains of all orientations side by side. In so low a symmetry the axes are the conductivity's principal ones, which are found anew at each doping and temperature.", "While one sign of carrier conducts, the coefficient depends on how the relaxation time changes with energy, and not on its length. The second set of values has scattering in proportion to the density of states, which in doped crystals missed measurements by more, nearly always falling short, and sometimes had the wrong sign.", "The highest power factor is sought among the dopings of 10¹⁷ to 10²¹ per cm³ that give the coefficient the carriers' own sign, and leave the Fermi level within 0.5 eV of the gap.", "Doping only moves the Fermi level in the static crystal's bands, which is crude at 10²¹ per cm³. Phonon drag and polarons are left out, and whether the crystal can be so doped or so heated isn't calculated.", "The remaining notes are on the crystal's structure and ground state.", "The gap in r²SCAN is typically 20 to 30% too narrow, by our tests."], "structure": {"cell": {"a": 5.903, "b": 5.712, "c": 12.747, "beta": 90.1}, "sites": [["Co", "2a", 0.0078, 0, 0.3784], ["Co", "2a", 0.4811, 0.0689, 0.8852], ["Si", "2a", 0.0634, 0.5364, 0.9276], ["Si", "2a", 0.0792, 0.369, 0.4542], ["Si", "2a", 0.1734, 0.5051, 0.1805], ["Si", "2a", 0.3613, 0.9503, 0.4272], ["Si", "2a", 0.3723, 0.9707, 0.7227], ["Si", "2a", 0.473, 0.9375, 0.1717], ["P", "2a", 0.0252, 0.1264, 0.6739], ["P", "2a", 0.124, 0.1423, 0.9264], ["P", "2a", 0.1315, 0.1107, 0.2196], ["P", "2a", 0.3463, 0.5778, 0.6797], ["P", "2a", 0.4134, 0.6973, 0.9506], ["P", "2a", 0.4391, 0.5527, 0.4277]], "relaxed_in": "r²SCAN", "starting_structure": "a calculated one from the Materials Project"}, "values": {"net_doping_per_cm3": [1e+18, 1e+19, 1e+20, 1e+21], "seebeck_coefficient_microvolt_per_K": {"300 K": [-645, -448, -258, -91], "600 K": [-729, -531, -334, -144], "900 K": [-763, -570, -372, -177]}, "seebeck_coefficient_with_scattering_by_density_of_states_microvolt_per_K": {"300 K": [-546, -351, -175, -61], "600 K": [-667, -469, -276, -105], "900 K": [-718, -524, -327, -140]}, "seebeck_coefficient_by_axis_microvolt_per_K": {"best conducting": {"300 K": [-652, -454, -262, -86], "600 K": [-726, -528, -330, -139], "900 K": [-759, -565, -366, -170]}, "second": {"300 K": [-630, -432, -245, -93], "600 K": [-728, -530, -333, -149], "900 K": [-766, -573, -376, -182]}, "third": {"300 K": [-655, -458, -272, -105], "600 K": [-744, -545, -348, -155], "900 K": [-777, -585, -387, -192]}}, "conductivity_over_relaxation_time_1e18_per_ohm_m_s": {"300 K": [0.034, 0.34, 3.3, 28], "600 K": [0.027, 0.27, 2.6, 23], "900 K": [0.022, 0.22, 2.2, 19]}, "conductivity_over_relaxation_time_by_axis_1e18_per_ohm_m_s": {"best conducting": {"300 K": [0.056, 0.56, 5.6, 48], "600 K": [0.046, 0.46, 4.5, 39], "900 K": [0.037, 0.36, 3.6, 32]}, "second": {"300 K": [0.032, 0.32, 3.0, 24], "600 K": [0.024, 0.24, 2.4, 21], "900 K": [0.02, 0.2, 1.9, 18]}, "third": {"300 K": [0.012, 0.12, 1.2, 12], "600 K": [0.011, 0.11, 1.1, 10], "900 K": [0.0095, 0.094, 0.93, 8.7]}}, "undoped_seebeck_coefficient_microvolt_per_K": {"900 K": -424}, "undoped_seebeck_coefficient_with_scattering_by_density_of_states_microvolt_per_K": {"900 K": -486}, "undoped_seebeck_coefficient_by_axis_microvolt_per_K": {"best conducting": {"900 K": -491}, "second": {"900 K": -367}, "third": {"900 K": -314}}, "undoped_conductivity_over_relaxation_time_1e18_per_ohm_m_s": {"900 K": 0.0024}, "undoped_conductivity_over_relaxation_time_by_axis_1e18_per_ohm_m_s": {"best conducting": {"900 K": 0.0038}, "second": {"900 K": 0.0023}, "third": {"900 K": 0.0011}}, "undoped_carriers_of_each_sign_per_cm3": {"900 K": 7.8e+16}, "fermi_level_above_the_conduction_band_bottom_eV": {"300 K": [-0.12, -0.06, 0.01, 0.1], "600 K": [-0.31, -0.19, -0.07, 0.08], "900 K": [-0.52, -0.34, -0.16, 0.04]}, "conductivity_mass_in_electron_masses": {"300 K": [0.84, 0.84, 0.86, 1.0], "600 K": [1.0, 1.1, 1.1, 1.2], "900 K": [1.3, 1.3, 1.3, 1.5]}, "seebeck_mass_in_electron_masses": {"300 K": [3.2, 3.3, 3.4, 3.2], "600 K": [3.1, 3.1, 3.1, 2.9], "900 K": [2.8, 2.8, 2.8, 2.6]}, "highest_power_factor_over_relaxation_time_1e10_W_per_m_K2_s": {"300 K": 29, "600 K": 50, "900 K": 61}, "doping_at_that_power_factor_per_cm3": {"300 K": 4e+20, "600 K": 7e+20, "900 K": 9e+20}, "seebeck_coefficient_at_that_power_factor_microvolt_per_K": {"300 K": -154, "600 K": -178, "900 K": -184}, "gap_of_these_bands_eV": 1.47}, "ground_state": {"method": "r²SCAN", "program": "dft", "energy_above_hull_meV_per_atom": 0, "magnetic_order": "none"}, "notes_on_the_results": {"notes": ["The bands have a gap of 1.47 eV, against a gap of 1.48 eV without spin–orbit coupling.", "The sums count the calculated bands' states within 1.2 eV of the band edges, with BoltzTraP2's limit on the Fermi function's argument (fd._FD_XMAX) set to 60. For the second set, our script finds the mean squared velocity at each energy in bins of 0.005 meV, on up to eight randomly shifted k-meshes.", "BoltzTraP2 interpolated the bands from 2,121 k-points that symmetry leaves distinct, and misses further points near the edges by about 2 meV. The crystal's lattice planes lie up to 12.7 Å apart, so each k-point near a band edge was put on a line of 16 across the zone, at right angles to those planes. As a check, the sums were repeated with lines of half as many, and with a Fourier series that is smoother from one line to the next, each time with other random shifts. That changes the given tables of Seebeck coefficients and conductivities by 1% or less, with a coefficient's size taken as at least 86 μV/K and at most 500.", "The undoped values hang on the gap, and the coefficient above all on the assumption that electrons and holes have the same relaxation time. At 900 K they hold only for a perfect crystal, since a real one's defects can outnumber so few carriers. At 300 and 600 K so few carriers cross the gap that they aren't given."]}, "run_times": {"this_property": ["r²SCAN+SOC single point with band energies, 6 runs (28 atoms, 24 k-points): from 36 s (bands at 17 k-points) to 3.0 min (bands at 128 k-points) on 16 vCPUs (AMD EPYC), summing to 11 min.", "r²SCAN+SOC single point with band energies, 8 runs (28 atoms, 24 k-points, bands at 203 k-points): 2.9 to 11 min each on 16 vCPUs (Intel Xeon), summing to 51 min.", "BoltzTraP2, band interpolation and Boltzmann transport, 3 runs (28 atoms, 52 bands): from 85 s (1,117 irreducible k-points) to 1.8 min (2,121 irreducible k-points) on 4 vCPUs, summing to 4.8 min.", "Together these used 17 vCPU-hours."]}}